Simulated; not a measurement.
{"series": "IrH(PF3)3* → IrH(PF3)2* + PF3*, on the clean faces of conductors", "what_changes": "the face", "about": "These values are gathered from the members' own records, and the series may have further members that aren't given here. A pair of members is compared in the methods that have both. The methods disagree on it if two put it in opposite orders, each by more than any stated margin, and it's otherwise too close to tell if one is within that margin. Signs are counted likewise. A percentage is null where the mean size is within the margin. Agreement between methods doesn't show that they're right.", "quantities": [{"quantity": "the reaction's energy, in eV", "methods_and_checks": ["Plane-wave PAW DFT. rev-vdW-DF2 made the structures and vibrations, from starts that learned potentials proposed, and r²SCAN+rVV10, optB88-vdW and RPBE are single points on those structures. optB88-vdW is close kin to rev-vdW-DF2, so their agreement shows little, and RPBE has no dispersion, so it binds large fragments too weakly. A star marks what is adsorbed. Each fragment is alone in its cell on a clean face, where a film that grows is crowded and rough. Energies are electronic, with no zero-point energy unless they say so. Against 9 binding energies of H, O and small molecules on Ru, Rh and Ir, derived from measurements, the mean absolute error was 0.33 eV (29% of the mean size) in rev-vdW-DF2, 0.49 (43%) in r²SCAN+rVV10, 0.33 (29%) in optB88-vdW and 0.29 (25%) in RPBE. In rev-vdW-DF2, all of them were too strong. RPBE's error is mostly that of NH₃ and two alkanes, which it binds too weakly or not at all. In rev-vdW-DF2, 7 differences between them of over 0.2 eV (0.61 on average) were 25% off, and 100% had the right sign. So rev-vdW-DF2 missed our pass mark (0.2 eV and 25%, with differences under 50% off and 85% right in sign). Trends between faces are barely tested. No measured case had a halogen, a precursor or a large ligand, or was on Mo or a compound. In all 26 whole reactions that were checked against tabulated enthalpies (of metal halides, carbonyls and RuO₄), all four methods put the way from the gaseous precursor to the film too far uphill, by a mean 1.6 to 1.9 eV a molecule (47% to 57% of the mean size). Their spread doesn't show this error, and how it's shared among the steps is unknown."], "members": [{"member": "Ir(111)", "rev-vdW-DF2": -0.56, "r²SCAN+rVV10": -0.61, "optB88-vdW": -0.53, "RPBE": -0.84}, {"member": "IrAl(110)", "r²SCAN+rVV10": -0.89, "optB88-vdW": -0.79, "RPBE": -1.17}, {"member": "IrSi(011)", "rev-vdW-DF2": -0.85, "r²SCAN+rVV10": -1.08, "optB88-vdW": -0.73, "RPBE": -0.88}]}, {"quantity": "the barrier, as the rise from the reactants to the highest of them, the top and the products, in eV", "methods_and_checks": ["Plane-wave PAW DFT. rev-vdW-DF2 made the structures and vibrations, from starts that learned potentials proposed, and r²SCAN+rVV10, optB88-vdW and RPBE are single points on those structures. optB88-vdW is close kin to rev-vdW-DF2, so their agreement shows little, and RPBE has no dispersion, so it binds large fragments too weakly. A star marks what is adsorbed. Each fragment is alone in its cell on a clean face, where a film that grows is crowded and rough. Energies are electronic, with no zero-point energy unless they say so. Against 15 barriers of small molecules on Ru, Rh, Ir and NiAl, derived from measurements (three are those of functionals that match molecular beams, one of them RPBE), the mean absolute error was 0.41 eV (46% of the mean size) in rev-vdW-DF2, 0.50 (55%) in r²SCAN+rVV10, 0.35 (39%) in optB88-vdW and 0.16 (18%) in RPBE. On average rev-vdW-DF2 put the 7 from the gas 0.56 eV (77%) too low, the 5 splittings on the surface 0.29 eV (31%) too low and the 3 recombinations 0.28 eV (22%) too high. In rev-vdW-DF2, 29 differences between them of over 0.2 eV (0.87 on average) were 58% off, and 86% had the right sign. So rev-vdW-DF2 missed our pass mark (0.2 eV and 25%, with differences under 50% off and 85% right in sign). RPBE met it. Trends between faces are barely tested. No measured case had a halogen, a precursor or a large ligand, or was on Mo or a silicide. In all 26 whole reactions that were checked against tabulated enthalpies (of metal halides, carbonyls and RuO₄), all four methods put the way from the gaseous precursor to the film too far uphill, by a mean 1.6 to 1.9 eV a molecule (47% to 57% of the mean size). Their spread doesn't show this error, and how it's shared among the steps is unknown."], "members": [{"member": "Ir(111)", "note": "The saddle's mode hardly changes the reacting Ir–P distance, so it's mainly another motion, such as a turn, a slide or an approach to the slab.", "rev-vdW-DF2": 0.04, "r²SCAN+rVV10": 0.03, "optB88-vdW": 0.04, "RPBE": 0.04}, {"member": "IrAl(110)", "r²SCAN+rVV10": 1.08, "optB88-vdW": 0.72, "RPBE": 0.5}, {"member": "IrSi(011)", "rev-vdW-DF2": 0.92, "r²SCAN+rVV10": 1.08, "optB88-vdW": 0.91}]}]}